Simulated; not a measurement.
{"formula": "HgIn2Te4", "space_group": "I-4", "property": "a U for most anions' p and metals' d shells, and the gap", "method": {"name": "ACBN0, starting from the crystal as relaxed in r²SCAN+rVV10", "program": "Octopus 16.4; Quantum ESPRESSO 7.5", "run_in": "PBEsol+U by ACBN0", "as_run": ["Octopus calculated a U, less its J, for each shell below, from its own orbitals and occupations by ACBN0, self-consistently in PBEsol, without spin or spin–orbit coupling and with no atom moved."], "by_quantity": ["band gap: PBEsol with ACBN0's U's"], "in_general": "ACBN0 gives most anions' p shells and most metals' filled or filling d shells a U, from their Hartree–Fock energy, self-consistently in PBEsol without spin–orbit coupling. Its orbitals aren't orthogonalised, which can change gaps by 1 eV. A magnet starts from its ground state's order, and its orbitals' states aren't searched. On 67 crystals, four magnetic, our tests missed measured gaps by 0.5 eV on average, and by up to 2.4. Octopus calculates the U's and the bands, and Quantum ESPRESSO checks the gap with the same U's. Our own scripts read the gaps from them.", "caveats": ["Two orderings of Hg and In have been reported. This is the one in I-4, and the one in I-42m is calculated apart."]}, "notes": ["Octopus calculated a U, less its J, for each shell below, from its own orbitals and occupations by ACBN0, self-consistently in PBEsol, without spin or spin–orbit coupling and with no atom moved.", "The band edges were sought on the k-mesh, and at the ground state's own edges and nearest valleys."], "values": {"band_gap_by_ACBN0_in_eV": 1.0, "mean_U_of_the_most_electronegative_anion's_p_shell_by_ACBN0_in_eV": 3.5}, "structure": {"cell": {"a": 6.284, "c": 12.457}, "sites": [["Hg", "2a", 0, 0, 0], ["In", "2b", 0, 0, 0.5], ["In", "2c", 0, 0.5, 0.25], ["Te", "8g", 0.2221, 0.2732, 0.6383]], "relaxed_in": "r²SCAN+rVV10", "starting_structure": "a measured one from the Crystallography Open Database"}, "notes_on_the_results": {"notes": ["Hubbard U: Hg 5d 5.97, In1 4d 16.07, In2 4d 16.06 and Te 5p 3.51 eV. No other shell gets one. A state counts towards a U by its share on that shell, so the U is smaller, often by half, where the shell's band mixes with another.", "Band gap: those U's give 1.00 eV (Quantum ESPRESSO, which checks it, gives 1.02 eV). It is direct. In plain PBEsol, on the same structure, the gap is 0.51 eV."]}, "run_times": {"this_calculation": ["Octopus, PBEsol ACBN0 self-consistent DFT+U ground state with a second run without U (7 atoms, 32 k-points, 46×38×46 real-space grid): 17 min on 16 vCPUs (Intel Xeon)."]}}